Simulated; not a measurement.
{"defect": "interstitial O", "place": "5.5 Å into the amorphous Al₂O₃ from interface 1, amorphous ZrO₂ under amorphous Al₂O₃", "stack": "amorphous ZrO₂ on amorphous Al₂O₃", "series": ["interstitial O in a stack of amorphous ZrO₂ on amorphous Al₂O₃, by its depth at interface 2, amorphous ZrO₂ over amorphous Al₂O₃"], "model": "The clean cell has 250 atoms and is 11.0 × 11.0 Å in the plane. It repeats 12 Å of amorphous ZrO₂ and 11 Å of amorphous Al₂O₃, with no vacuum. The periodic stack has 12 Å of amorphous ZrO₂ and 11 Å of amorphous Al₂O₃, with two abrupt interfaces and no hydrogen. Both glasses were melted and quenched together, with walls to keep their cations from mixing, on the learned potential NEP89, and then annealed on the learned potential PET-MAD, while a restraint kept the layers from polarising along the normal. This one was chosen from 8 that r²SCAN relaxed, by their energies, gaps, built-in fields and odd coordinations. It was made with Hf, of which Zr then replaced all. r²SCAN aged it by keeping whichever of 294 local disturbances lowered it, and relaxed its atoms and its period at a fixed area. The glass rearranged a little on that replacement, with atoms moving by up to 1.3 Å. It is one model of many possible local structures.", "method": "Plane-wave PAW DFT in our DFT code, with waves that fade out about a cutoff of 510 eV and end at 561, the one k-point (¼, ¼, ¼) and 0.01 eV of Gaussian smearing. The meta-GGA r²SCAN and the screened hybrid HSE06 each relaxed all the atoms, at a fixed lattice. The learned potential PET-MAD, which knows no charge, relaxed 78 starts near this site and proposed 28 forms. Rough neutral single points, and then the relaxed states' orbitals, suggested which charges could be stable with the Fermi level between about -0.1 and 5.6 eV on HSE06's scale below. No charge past ±4 was tried, nor past ±2 in a cell that differs from the clean one only by an O atom or an added H. r²SCAN relaxed the likeliest forms, and some that were built by rule, with the charge +2, +1, 0, −1 or −2. In each charge that it held, it also relaxed any new form among the lowest two that another learned potential found from those forms and 32 or more distortions. That search had two rounds, whose starts and forms are counted together, repeats included. The second had more and other distortions, and handed up to twice as many forms to r²SCAN. HSE06 relaxed the lowest of them and further starts, with the charge 0, −1 or −2. Each charge's lowest state was then solved again, in every functional, with a free spin and a search for lower electronic states. A charge counts only if it stays at the defect. Its periodic images are removed by this study's own solution of Komsa and Pasquarello's model, with a Gaussian charge and a fitted dipole between layers of calculated permittivity, lined up at the far atoms. As a check, HSE06 relaxed each state again in a cell of twice the area, without that search. A layer's band edges are calculated apart, in the same functional on a k-mesh, and lined up by the potential at its inner atoms. They are the bulk material's, and lack a thin layer's confinement, though a monolayer's are those of the lone sheet. A crystal's have r²SCAN's shift from spin–orbit coupling, which nothing else has, and a glass's lie in the tails of its bands. No energy has vibrations or temperature.", "known_errors": "Against 10 measured levels of dangling bonds at Si and SiC under SiO₂, HSE06 was 0.58 eV off on average (28% of the gap). That failed our check, as it did no better between like cases than predicting no change. On Si its +1/0 levels were on average 0.31 eV too low (28%), and its 0/−1 levels 0.13 eV too high (12%). On SiC those of a C adatom over a second-layer C, which may not be the measured centre, were 2.01 eV too high (62%). Against 46 measured levels of main-group defects in bulk crystals, placed in the middle of such stacks' channels, HSE06 gave a value for 43, and was 0.13 eV off on average (7% of the gap). That missed our marks, but beat predicting no change between like cases. Against 24 measured levels of transition metals placed likewise, HSE06 was 0.18 eV off on average (13% of the gap). That passed our check. Against 9 measured levels in insulators, which are less surely assigned, HSE06 gave a value for 7, and was 0.54 eV off on average (8% of the insulator's calculated gap), mostly too low. That missed our marks, but beat predicting no change between like cases. Against 36 measured valence offsets at insulators, HSE06 was 0.73 eV off on average (36% of their size), mostly too low. That missed our marks, but beat predicting no change between like cases. HSE06's isotropic hyperfine couplings were a median of 22% from 9 measured ones. That missed our marks, but beat predicting no change between like cases. A 4×4 k-mesh moved r²SCAN's formation energies of seven defects by up to 0.03 eV (about 1%) in a stack on Si that is 12 Å wide, and a Si vacancy's by 0.18 eV (about 5%) in one of 11 Å. The search for forms had one round unless the method says two, and it can miss a lower one, above all in a glass. After one round, a harder search put some charge over 0.1 eV lower in r²SCAN in 18 of 70 random defects, by 0.55 eV on average (19% of those formation energies) and up to 1.3. After two, a third round did so in 8 of 50 others, by 0.47 eV on average (23% of those formation energies) and up to 1.0. A state with fewer than two unpaired electrons had our DFT code's light search for lower electronic states, and its standard one lowered none of 180 such states. In 139 defects, VASP's r²SCAN levels on the same structures differed by 0.02 eV on average (0.8% of the first layer's HSE06 gap).", "notes": ["In charge 0 the atoms ended in different forms in HSE06 and r²SCAN, so part of their difference is one of structure.", "In HSE06's charge 0, −1 and −2 the stack has rebonded well beyond the defect, and an atom over 5 Å away has moved by over 1 Å. Its energy and levels include that rearrangement.", "In HSE06's charge 0 the atoms that have moved or rebonded reach nearly or right across the cell, so that form may need its own periodic images. ", "In HSE06 the valence band of amorphous Al₂O₃ reaches into the gap of amorphous ZrO₂, to 0.14 eV, so a level or a Fermi level under that lies in that band."], "conventions": "Edges, levels and orbitals count from each functional's own valence edge of amorphous ZrO₂, where that layer comes nearest to the defect. A formation energy has the Fermi level there, and exchanges atoms with O₂ molecules. Atoms keep their numbers in the clean stack. The near atoms' places count from the defect's centre, with z across the layers. Each is at its periodic image nearest that, so a bond may cross the cell's edge. An IAO charge is an atom's charge in our DFT code's intrinsic atomic orbitals. A distortion includes any shift of whole layers against each other, which so small a cell can exaggerate.", "band_edges_eV": {"HSE06": {"amorphous ZrO₂": {"valence": 0.0, "conduction": 5.06}, "amorphous Al₂O₃": {"valence": 0.14, "conduction": 5.58}}, "HISS": {"amorphous ZrO₂": {"valence": 0.0, "conduction": 5.85}, "amorphous Al₂O₃": {"valence": 0.06, "conduction": 6.57}}, "TASK": {"amorphous ZrO₂": {"valence": 0.0, "conduction": 4.67}, "amorphous Al₂O₃": {"valence": 0.23, "conduction": 6.34}}, "r²SCAN": {"amorphous ZrO₂": {"valence": 0.0, "conduction": 3.99}, "amorphous Al₂O₃": {"valence": 0.25, "conduction": 4.62}}}, "lowest held charges as the Fermi level rises through the gap of amorphous ZrO₂": {"HSE06": ["0", "−2"], "HISS": ["0", "−2"], "TASK": ["0", "−1", "−2"], "r²SCAN": ["0", "−1", "−2"]}, "charge_transition_levels": [{"charges": "0/−1", "eV": {"HSE06": 1.79, "HISS": 2.41, "TASK": 0.61, "r²SCAN": 0.86}, "against amorphous ZrO₂": {"in the gap": ["HSE06", "HISS", "TASK", "r²SCAN"]}, "in_HSE06": {"both_charges_can_be_the_lowest": false, "mass_weighted_distortion_angstrom_root_u": 11.3, "note": "The two charges differ in their bonds, so the distortion and any relaxation energy include that rebonding, which may have a barrier.", "from the edges of amorphous ZrO₂, eV": {"over_valence": 1.79, "under_conduction": 3.28}, "from the edges of amorphous Al₂O₃, eV": {"over_valence": 1.65, "under_conduction": 3.79}}}, {"charges": "0/−2", "eV": {"HSE06": 1.78, "HISS": 2.33, "TASK": 0.92, "r²SCAN": 1.01}, "against amorphous ZrO₂": {"in the gap": ["HSE06", "HISS", "TASK", "r²SCAN"]}, "in_HSE06": {"both_charges_can_be_the_lowest": true, "mass_weighted_distortion_angstrom_root_u": 12.5, "note": "The two charges differ in their bonds, so the distortion and any relaxation energy include that rebonding, which may have a barrier.", "from the edges of amorphous ZrO₂, eV": {"over_valence": 1.78, "under_conduction": 3.28}, "from the edges of amorphous Al₂O₃, eV": {"over_valence": 1.64, "under_conduction": 3.8}}}, {"charges": "−1/−2", "eV": {"HSE06": 1.78, "HISS": 2.26, "TASK": 1.22, "r²SCAN": 1.16}, "against amorphous ZrO₂": {"in the gap": ["HSE06", "HISS", "TASK", "r²SCAN"]}, "in_HSE06": {"both_charges_can_be_the_lowest": false, "mass_weighted_distortion_angstrom_root_u": 7.0, "note": "The two charges differ in their bonds, so the distortion and any relaxation energy include that rebonding, which may have a barrier.", "from the edges of amorphous ZrO₂, eV": {"over_valence": 1.78, "under_conduction": 3.29}, "from the edges of amorphous Al₂O₃, eV": {"over_valence": 1.64, "under_conduction": 3.8}, "at the fixed atoms of charge −1": {"vertical_level_eV": 3.96, "relaxation_energy_eV": 2.19}, "at the fixed atoms of charge −2": {"vertical_level_eV": 0.27, "relaxation_energy_eV": 1.51}, "eV in a cell of twice the area": 1.82}}], "U = E(q+1) + E(q−1) − 2E(q), in eV, by q": {"−1": {"HSE06": -0.01, "HISS": -0.15, "TASK": 0.61, "r²SCAN": 0.3}}, "charge_states": [{"charge": "0", "formation_energy_eV": {"HSE06": 1.39, "HISS": 1.33, "r²SCAN": 1.25}, "in_HSE06": {"net_spin_moment_mu_B": 0, "atoms": [{"atom": "O251", "bonds_angstrom": {"O69": 1.428, "Al169": 1.846, "Al164": 2.077}, "bond_angles_degrees": [113.9, 118.1, 127.1], "iao_charge": -0.43}, {"atom": "Zr3", "bonds_angstrom": {"O46": 2.056, "O219": 2.073, "O175": 2.104, "O184": 2.17, "O86": 2.207, "O75": 2.258, "O207": 2.312}, "iao_charge": 1.58, "iao_charge_in_the_clean_stack": 1.58}, {"atom": "O199", "bonds_angstrom": {"Zr35": 2.043, "Zr25": 2.172, "Zr20": 2.194}, "bond_angles_degrees": [102.1, 105.4, 145.0], "iao_charge": -0.8, "iao_charge_in_the_clean_stack": -0.86}, {"atom": "Zr7", "bonds_angstrom": {"O249": 2.02, "O84": 2.066, "O207": 2.073, "O102": 2.089, "O114": 2.273, "O193": 2.325, "O52": 2.458}, "iao_charge": 1.56, "iao_charge_in_the_clean_stack": 1.57}, {"atom": "O109", "bonds_angstrom": {"Al170": 1.954, "Zr30": 2.031, "Zr18": 2.165}, "bond_angles_degrees": [95.5, 95.7, 138.4], "iao_charge": -0.83, "iao_charge_in_the_clean_stack": -0.8}, {"atom": "Zr28", "bonds_angstrom": {"O222": 1.975, "O57": 2.001, "O89": 2.068, "O58": 2.072, "O79": 2.122, "O90": 2.51}, "iao_charge": 1.6, "iao_charge_in_the_clean_stack": 1.62}, {"atom": "O184", "bonds_angstrom": {"Zr37": 2.052, "Zr36": 2.085, "Zr3": 2.17}, "bond_angles_degrees": [93.5, 106.0, 138.4], "iao_charge": -0.76, "iao_charge_in_the_clean_stack": -0.79}, {"atom": "Zr36", "bonds_angstrom": {"O47": 2.045, "O51": 2.071, "O89": 2.074, "O184": 2.085, "O175": 2.119, "O75": 2.267}, "iao_charge": 1.61, "iao_charge_in_the_clean_stack": 1.62}], "new_bonds_angstrom": {"Zr9–O237": 2.31, "O69–O251": 1.43, "O109–Al170": 1.95, "O115–Al168": 2.06, "Al149–O205": 1.88, "Al150–O223": 1.9, "Al154–O241": 2.02, "Al157–O188": 1.94, "Al164–O251": 2.08, "Al169–O251": 1.85}, "broken_bonds_angstrom": {"Zr3–O199": 2.93, "Zr7–O109": 3.01, "Zr28–O184": 2.94, "Zr36–O237": 3.0, "Zr38–O46": 3.07, "O69–Al157": 3.35, "O86–Al161": 3.01, "O101–Al150": 2.8, "Al130–O243": 2.81, "Al137–O241": 2.91, "Al138–O223": 2.59, "Al169–O205": 3.99}, "largest_move_of_a_host_atom_angstrom": {"within 5 Å": 1.18, "beyond": 1.1}, "included_correction_for_periodic_images_eV": 0.0, "near_atoms_angstrom": {"O251": [0.0, 0.0, 0.0], "O69": [-1.39, 0.06, 0.32], "Al169": [0.95, 1.17, -1.07], "Al164": [1.2, -1.31, 1.07], "Al166": [-1.08, 0.38, 2.1], "O185": [2.33, 0.03, 0.74], "O80": [-0.17, -1.11, 2.27], "O186": [0.9, -2.43, -0.26], "O243": [-0.63, -0.88, -2.49], "O218": [2.16, 0.08, -1.7], "O112": [0.18, 1.55, 2.3], "O76": [1.52, 2.36, 0.09], "Al130": [-2.63, 0.38, -0.96], "Al157": [-0.21, -2.35, -1.69], "Al139": [1.94, 1.4, 1.82], "O107": [0.08, 1.82, -2.45], "O181": [-2.2, 2.09, -1.18], "Al170": [-2.41, 0.57, 5.08], "Zr25": [-0.7, -3.6, 6.27], "O109": [-3.01, 0.72, 6.94], "O46": [-2.05, -2.16, 7.13], "O86": [0.49, -2.32, 7.5], "Zr30": [-3.63, 2.65, 6.79], "Zr18": [-3.88, -1.26, 7.04], "O219": [-0.2, -0.03, 8.18], "Zr3": [-1.11, -1.74, 8.91], "O199": [-1.54, -4.51, 8.06], "Zr35": [-0.7, 4.63, 8.17], "O193": [-5.5, -0.24, 7.77], "O207": [-3.29, -1.0, 9.08], "Zr37": [2.21, -2.25, 9.19], "O102": [-4.79, 2.39, 8.48], "O184": [0.41, -2.91, 9.91], "O47": [0.33, -2.07, -10.26], "O222": [0.91, 5.21, 9.07], "Zr7": [-4.4, 0.67, 9.61], "O84": [-2.67, 1.67, 10.12], "O79": [3.19, -4.03, 9.3], "Zr20": [-3.36, -4.75, 9.26], "O75": [-2.33, -3.09, 10.24], "O175": [-0.88, -1.02, 10.87], "O249": [5.25, -0.58, 10.44], "Zr28": [2.05, -5.26, 10.59], "O52": [-3.36, -0.35, 11.59], "Zr36": [-0.62, -2.94, 11.72], "O51": [-1.49, -4.7, -11.17], "O57": [3.75, 4.7, 10.71], "O89": [0.97, -4.24, -11.53], "O114": [-5.2, 2.28, 11.0], "O58": [1.08, 4.23, 11.63], "O90": [3.47, -4.26, -11.15]}}, "higher_forms_without_the_electronic_search": {"HSE06": [{"eV_higher": 0.03, "net_spin_moment_mu_B": 0, "new_bonds_angstrom": {"O76–O251": 1.49, "Al169–O251": 1.76}}], "r²SCAN": [{"eV_higher": 0.08, "net_spin_moment_mu_B": 0, "new_bonds_angstrom": {"Zr9–O237": 2.32, "O69–O251": 1.47, "O109–Al170": 1.96, "O115–Al168": 2.07, "Al149–O205": 1.88, "Al150–O223": 1.9, "Al154–O241": 2.04, "Al157–O188": 1.95, "Al164–O251": 2.06, "Al169–O251": 1.85}, "broken_bonds_angstrom": {"Zr3–O199": 2.89, "Zr7–O109": 3.01, "Zr36–O237": 2.96, "Zr38–O46": 3.06, "O69–Al157": 3.31, "O86–Al161": 3.0, "O101–Al150": 2.76, "Al130–O243": 2.69, "Al137–O241": 2.91, "Al138–O223": 2.6, "Al169–O205": 4.0}}, {"eV_higher": 0.33, "net_spin_moment_mu_B": 0, "new_bonds_angstrom": {"O76–O205": 1.46, "Al138–O251": 1.85, "Al139–O251": 1.87, "Al140–O205": 1.98, "Al169–O251": 1.73}, "broken_bonds_angstrom": {"O76–Al139": 4.01, "Al138–O205": 2.79, "Al169–O205": 3.19}}, {"eV_higher": 0.37, "net_spin_moment_mu_B": 0, "new_bonds_angstrom": {"O76–O112": 1.49, "O76–Al166": 1.77, "Al138–O251": 1.83, "Al139–O251": 1.81, "Al169–O251": 1.76}, "broken_bonds_angstrom": {"O76–Al138": 3.7, "O76–Al139": 2.74, "O76–Al169": 2.95}}, {"eV_higher": 0.47, "net_spin_moment_mu_B": 0, "new_bonds_angstrom": {"Zr22–O53": 2.56, "O69–O251": 1.52, "Al149–O205": 1.98, "Al150–O223": 2.26, "Al166–O251": 1.83, "Al169–O251": 1.98}, "broken_bonds_angstrom": {"Al138–O223": 2.62, "Al169–O205": 3.84}}, {"eV_higher": 0.56, "net_spin_moment_mu_B": 0, "new_bonds_angstrom": {"O60–Al151": 2.29, "Al139–O251": 1.83, "Al164–O251": 1.76, "O185–O251": 1.49}, "broken_bonds_angstrom": {"Al139–O185": 2.59}}, {"eV_higher": 0.77, "net_spin_moment_mu_B": 0, "new_bonds_angstrom": {"O76–Al146": 1.92, "O76–O251": 1.49, "O115–Al168": 1.9, "Al138–O251": 2.0, "Al169–O251": 1.88}, "broken_bonds_angstrom": {"O76–Al138": 2.98, "O76–Al169": 2.95, "O96–Al146": 2.47}}, {"eV_higher": 0.83, "net_spin_moment_mu_B": 0, "new_bonds_angstrom": {"Al164–O251": 1.93, "O185–O251": 1.54}}]}}, {"charge": "−1", "formation_energy_eV": {"HSE06": 3.17, "HISS": 3.74, "r²SCAN": 2.11}, "in_HSE06": {"net_spin_moment_mu_B": 1, "atoms": [{"atom": "O251", "bonds_angstrom": {"Al166": 1.789, "Al169": 1.827, "Al130": 2.086}, "bond_angles_degrees": [104.1, 115.0, 140.8], "iao_charge": -0.73}, {"atom": "O69", "bonds_angstrom": {"Al157": 1.837, "Al130": 1.852, "Al166": 2.182}, "bond_angles_degrees": [94.4, 98.4, 126.7], "iao_charge": -0.61, "iao_charge_in_the_clean_stack": -0.9}, {"atom": "Zr4", "bonds_angstrom": {"O41": 2.041, "O77": 2.051, "O54": 2.092, "O250": 2.101, "O53": 2.216, "O246": 2.221}, "iao_charge": 1.6, "iao_charge_in_the_clean_stack": 1.61}, {"atom": "O114", "bonds_angstrom": {"Zr21": 2.117, "Zr1": 2.121, "Zr7": 2.352}, "bond_angles_degrees": [94.4, 95.5, 110.3], "iao_charge": -0.85, "iao_charge_in_the_clean_stack": -0.87}, {"atom": "Zr36", "bonds_angstrom": {"O47": 2.041, "O51": 2.064, "O89": 2.067, "O184": 2.096, "O175": 2.122, "O75": 2.263}, "iao_charge": 1.6, "iao_charge_in_the_clean_stack": 1.62}, {"atom": "O237", "bonds_angstrom": {"Zr29": 2.108, "Zr14": 2.237, "Zr9": 2.265}, "bond_angles_degrees": [99.7, 103.7, 138.5], "iao_charge": -0.87, "iao_charge_in_the_clean_stack": -0.89}, {"atom": "Zr38", "bonds_angstrom": {"O202": 1.994, "O214": 2.05, "O219": 2.096, "O86": 2.147, "O189": 2.268, "O120": 2.27}, "iao_charge": 1.65, "iao_charge_in_the_clean_stack": 1.65}, {"atom": "O46", "bonds_angstrom": {"Zr18": 2.043, "Zr3": 2.06, "Zr25": 2.154}, "bond_angles_degrees": [100.8, 110.1, 145.5], "iao_charge": -0.77, "iao_charge_in_the_clean_stack": -0.79}], "new_bonds_angstrom": {"Zr9–O237": 2.26, "O115–Al168": 2.16, "Al130–O251": 2.09, "Al149–O205": 1.93, "Al150–O223": 1.91, "Al166–O251": 1.79, "Al169–O251": 1.83}, "broken_bonds_angstrom": {"Zr4–O114": 2.87, "Zr36–O237": 3.14, "Zr38–O46": 2.91, "O86–Al161": 2.9, "O101–Al150": 2.63, "Al137–O241": 2.37, "Al138–O223": 2.64, "Al169–O205": 3.87}, "largest_move_of_a_host_atom_angstrom": {"within 5 Å": 1.2, "beyond": 1.01}, "hirshfeld_spins": {"O69": 0.57, "O251": 0.35}, "hyperfine_couplings_MHz": [{"atom": "O69", "isotope": "O-17", "isotropic": -44.3, "principal_values": [-248.8, 57.8, 58.2]}, {"atom": "O251", "isotope": "O-17", "isotropic": -84.7, "principal_values": [-212.4, -21.5, -20.3]}, {"atom": "Al157", "isotope": "Al-27", "isotropic": -16.2, "principal_values": [-17.4, -16.9, -14.2]}, {"atom": "O76", "isotope": "O-17", "isotropic": -4.5, "principal_values": [-10.7, -1.5, -1.4]}], "localised_orbitals": [{"eV": 3.16, "spin": "down", "filling": 0.0, "share_on_the_near_atoms": 0.95, "largest_shares": {"O69": 0.54, "O251": 0.33}}], "included_correction_for_periodic_images_eV": -0.01, "near_atoms_angstrom": {"O251": [-0.57, 0.68, 0.03], "Al169": [0.82, 1.24, -1.01], "O69": [-1.67, -1.06, 0.18], "Al166": [-0.96, 0.3, 1.74], "Al157": [-0.63, -1.92, -1.07], "Al164": [1.41, -1.48, 1.15], "O185": [2.28, -0.02, 0.78], "O80": [-0.04, -1.15, 2.16], "O243": [-0.87, -0.58, -2.23], "O186": [0.92, -2.33, -0.3], "Al130": [-2.32, 0.2, -1.01], "O218": [2.09, 0.16, -1.63], "O76": [1.57, 2.32, 0.16], "O112": [0.19, 1.47, 2.39], "Al139": [1.93, 1.35, 1.88], "O107": [0.07, 1.94, -2.46], "O181": [-2.32, 2.05, -1.27], "O120": [-0.64, -1.99, 4.76], "O202": [-0.7, 0.82, 5.43], "O189": [2.44, -1.24, 5.38], "Zr38": [0.43, -0.63, 6.23], "O214": [1.61, 1.04, 6.41], "Zr25": [-0.69, -3.6, 6.18], "O46": [-1.96, -2.08, 7.04], "O86": [0.54, -2.39, 7.46], "Zr18": [-3.82, -1.25, 7.02], "O219": [-0.19, -0.08, 8.16], "Zr29": [-2.36, -2.6, -7.64], "Zr3": [-1.08, -1.84, 8.88], "O53": [3.22, 1.86, -8.64], "Zr7": [-4.35, 0.73, 9.35], "O184": [0.47, -2.99, 9.9], "O41": [5.39, 3.26, -8.22], "O237": [-2.84, -2.55, -9.7], "O47": [0.32, -2.06, -10.25], "Zr9": [-3.89, -0.56, -9.96], "O250": [-3.99, 1.7, -9.94], "O54": [5.08, 0.16, -9.59], "O175": [-0.78, -1.04, 10.8], "O75": [-2.29, -3.12, 10.24], "Zr1": [4.46, 3.21, 9.53], "Zr4": [4.98, 2.23, -9.93], "Zr14": [-3.26, -4.72, -10.04], "O246": [3.45, 1.31, -11.26], "O77": [4.25, 4.09, -10.36], "Zr21": [-3.38, 3.42, 10.97], "Zr36": [-0.59, -2.94, 11.71], "O51": [-1.47, -4.66, -11.13], "O114": [-5.18, 2.31, 10.89], "O89": [0.99, -4.24, -11.51]}}, "change of HSE06's formation energy in a cell of twice the area, eV": 0.05, "higher_forms_without_the_electronic_search": {"HSE06": [{"eV_higher": 0.09, "net_spin_moment_mu_B": 1, "new_bonds_angstrom": {"Zr9–O237": 2.27, "O115–Al168": 2.08, "Al149–O205": 1.96, "Al150–O223": 1.89, "Al164–O251": 2.2, "Al166–O251": 1.89, "Al169–O251": 1.81}, "broken_bonds_angstrom": {"Zr3–O199": 2.85, "Zr4–O114": 2.88, "Zr36–O237": 3.15, "Zr38–O46": 2.97, "O86–Al161": 2.96, "O101–Al150": 2.74, "Al138–O223": 2.56, "Al169–O205": 3.86}}], "r²SCAN": [{"eV_higher": 0.06, "net_spin_moment_mu_B": 1, "new_bonds_angstrom": {"Zr9–O237": 2.29, "O115–Al168": 2.1, "Al149–O205": 1.97, "Al150–O223": 1.88, "Al164–O251": 2.1, "Al166–O251": 1.93, "Al169–O251": 1.81}, "broken_bonds_angstrom": {"Zr36–O237": 3.08, "Zr38–O46": 2.92, "O86–Al161": 2.94, "O101–Al150": 2.72, "Al138–O223": 2.55, "Al169–O205": 3.86}}, {"eV_higher": 0.09, "net_spin_moment_mu_B": 1, "new_bonds_angstrom": {"Zr22–O53": 2.55, "Al130–O251": 2.02, "Al149–O205": 1.97, "Al150–O223": 2.16, "Al166–O251": 1.79, "Al169–O251": 1.84}, "broken_bonds_angstrom": {"Al138–O223": 2.63, "Al169–O205": 3.86}}]}}, {"charge": "−2", "formation_energy_eV": {"HSE06": 4.95, "HISS": 6.0, "r²SCAN": 3.27}, "in_HSE06": {"net_spin_moment_mu_B": 0, "atoms": [{"atom": "O251", "bonds_angstrom": {"Al169": 1.757, "Al166": 1.906, "Al164": 1.967, "Al157": 2.092}, "bond_angles_degrees": [86.0, 92.5, 96.3, 115.9, 118.6, 135.2], "iao_charge": -0.9}, {"atom": "Zr3", "bonds_angstrom": {"O46": 2.062, "O219": 2.09, "O175": 2.096, "O86": 2.193, "O184": 2.206, "O75": 2.233, "O207": 2.329}, "iao_charge": 1.57, "iao_charge_in_the_clean_stack": 1.58}, {"atom": "O199", "bonds_angstrom": {"Zr35": 2.043, "Zr25": 2.187, "Zr20": 2.214}, "bond_angles_degrees": [101.5, 105.3, 144.0], "iao_charge": -0.81, "iao_charge_in_the_clean_stack": -0.86}, {"atom": "Zr4", "bonds_angstrom": {"O41": 2.039, "O77": 2.052, "O54": 2.092, "O250": 2.106, "O53": 2.199, "O246": 2.225}, "iao_charge": 1.6, "iao_charge_in_the_clean_stack": 1.61}, {"atom": "O114", "bonds_angstrom": {"Zr21": 2.114, "Zr1": 2.118, "Zr7": 2.347}, "bond_angles_degrees": [94.8, 95.5, 110.9], "iao_charge": -0.85, "iao_charge_in_the_clean_stack": -0.87}, {"atom": "Zr36", "bonds_angstrom": {"O47": 2.046, "O51": 2.065, "O89": 2.072, "O184": 2.086, "O175": 2.123, "O75": 2.268}, "iao_charge": 1.6, "iao_charge_in_the_clean_stack": 1.62}, {"atom": "O237", "bonds_angstrom": {"Zr29": 2.105, "Zr14": 2.229, "Zr9": 2.268}, "bond_angles_degrees": [100.0, 104.2, 138.3], "iao_charge": -0.87, "iao_charge_in_the_clean_stack": -0.89}, {"atom": "Zr38", "bonds_angstrom": {"O202": 1.974, "O214": 2.062, "O219": 2.119, "O86": 2.15, "O189": 2.247, "O120": 2.25}, "iao_charge": 1.64, "iao_charge_in_the_clean_stack": 1.65}], "new_bonds_angstrom": {"Zr9–O237": 2.27, "O115–Al168": 2.03, "Al149–O205": 1.99, "Al150–O223": 1.87, "Al157–O251": 2.09, "Al164–O251": 1.97, "Al166–O251": 1.91, "Al169–O251": 1.76}, "broken_bonds_angstrom": {"Zr3–O199": 2.86, "Zr4–O114": 2.9, "Zr36–O237": 3.15, "Zr38–O46": 2.99, "O86–Al161": 2.97, "O101–Al150": 2.78, "Al138–O223": 2.58, "Al169–O205": 3.92}, "largest_move_of_a_host_atom_angstrom": {"within 5 Å": 1.17, "beyond": 1.04}, "localised_orbitals": [{"eV": 0.9, "spin": "both", "filling": 1.0, "share_on_the_near_atoms": 0.87, "largest_shares": {"O251": 0.28, "O185": 0.27, "O69": 0.23, "O174": 0.05}}], "included_correction_for_periodic_images_eV": 0.21, "near_atoms_angstrom": {"O251": [0.21, 0.05, 0.1], "Al169": [0.96, 1.19, -1.0], "Al166": [-0.99, 0.18, 1.57], "Al157": [-0.68, -1.62, -0.79], "Al164": [1.36, -1.24, 1.04], "O69": [-1.95, -0.78, 0.31], "O243": [-1.03, -0.48, -2.17], "O80": [-0.06, -1.18, 2.23], "O186": [0.92, -2.34, -0.28], "O112": [0.11, 1.49, 2.22], "O185": [2.6, 0.05, 0.84], "Al130": [-2.54, 0.21, -1.03], "O218": [2.23, 0.16, -1.65], "O76": [1.61, 2.36, 0.14], "Al139": [1.91, 1.39, 1.83], "O107": [0.14, 1.92, -2.4], "O181": [-2.13, 2.03, -1.1], "O120": [-0.67, -2.02, 4.8], "O202": [-0.72, 0.76, 5.39], "O189": [2.4, -1.24, 5.36], "Zr38": [0.41, -0.63, 6.21], "O214": [1.61, 1.04, 6.38], "Zr25": [-0.71, -3.62, 6.2], "O46": [-2.02, -2.14, 7.07], "O86": [0.49, -2.36, 7.48], "O219": [-0.22, -0.06, 8.15], "Zr29": [-2.34, -2.6, -7.64], "Zr3": [-1.1, -1.81, 8.88], "O199": [-1.54, -4.5, 8.02], "Zr35": [-0.73, 4.62, 8.12], "O53": [3.23, 1.86, -8.63], "O207": [-3.3, -1.07, 9.07], "Zr7": [-4.37, 0.75, 9.33], "O41": [5.39, 3.26, -8.21], "O184": [0.46, -2.99, 9.9], "O237": [-2.83, -2.55, -9.69], "O47": [0.32, -2.06, -10.25], "Zr9": [-3.88, -0.56, -9.96], "O250": [-3.99, 1.7, -9.94], "O54": [5.09, 0.17, -9.59], "O175": [-0.77, -1.03, 10.8], "Zr20": [-3.38, -4.75, 9.22], "O75": [-2.3, -3.12, 10.23], "Zr1": [4.44, 3.23, 9.52], "Zr4": [4.98, 2.23, -9.92], "Zr14": [-3.25, -4.71, -10.04], "O246": [3.45, 1.32, -11.26], "O77": [4.26, 4.1, -10.35], "Zr21": [-3.39, 3.42, 10.96], "Zr36": [-0.58, -2.94, 11.7], "O51": [-1.47, -4.66, -11.13], "O114": [-5.19, 2.32, 10.86], "O89": [1.0, -4.23, -11.51]}}, "change of HSE06's formation energy in a cell of twice the area, eV": 0.1, "higher_forms_without_the_electronic_search": {"HSE06": [{"eV_higher": 0.12, "net_spin_moment_mu_B": 0, "new_bonds_angstrom": {"Zr22–O53": 2.53, "O69–Al133": 1.88, "O71–Al121": 2.22, "Al130–O251": 1.89, "Al149–O205": 1.98, "Al150–O223": 2.21, "Al166–O251": 1.76, "Al169–O251": 1.81}, "broken_bonds_angstrom": {"O69–Al166": 2.89, "O88–Al124": 2.57, "Al133–O176": 2.92, "Al138–O223": 2.66, "Al169–O205": 3.87}}], "r²SCAN": [{"eV_higher": 0.05, "net_spin_moment_mu_B": 0, "new_bonds_angstrom": {"Zr22–O53": 2.55, "O69–Al133": 1.9, "O71–Al121": 2.19, "Al130–O251": 1.89, "Al149–O205": 1.98, "Al150–O223": 2.11, "Al166–O251": 1.76, "Al169–O251": 1.81}, "broken_bonds_angstrom": {"O69–Al166": 2.89, "Al133–O176": 2.92, "Al138–O223": 2.67, "Al169–O205": 3.89}}, {"eV_higher": 0.23, "net_spin_moment_mu_B": 0, "new_bonds_angstrom": {"Zr9–O237": 2.33, "O115–Al168": 1.79, "Al139–O251": 1.81, "Al149–O205": 1.93, "Al150–O223": 1.86, "Al164–O251": 1.71, "Al165–O185": 1.87, "Al169–O251": 1.86}, "broken_bonds_angstrom": {"Zr36–O237": 2.98, "Zr38–O46": 2.94, "O86–Al161": 2.9, "O101–Al150": 2.7, "Al130–O243": 2.69, "Al138–O223": 2.46, "Al164–O185": 4.02, "Al169–O205": 4.01}}, {"eV_higher": 0.34, "net_spin_moment_mu_B": 0, "new_bonds_angstrom": {"Zr22–O53": 2.55, "O71–Al121": 2.19, "Al130–O251": 1.95, "Al149–O205": 1.98, "Al150–O223": 2.1, "Al166–O251": 1.78, "Al169–O251": 1.75}, "broken_bonds_angstrom": {"Al133–O176": 2.52, "Al138–O223": 2.61, "Al169–O205": 3.79}}, {"eV_higher": 1.79, "net_spin_moment_mu_B": 0, "new_bonds_angstrom": {"Zr22–O53": 2.53, "O71–Al121": 2.12, "O107–Al148": 1.82, "Al130–O251": 1.89, "Al149–O205": 1.98, "Al150–O223": 2.07, "Al155–O251": 1.92, "Al169–O251": 1.75}, "broken_bonds_angstrom": {"Zr7–O52": 3.02, "O81–Al148": 2.36, "O107–Al155": 2.73, "Al130–O231": 2.47, "Al133–O176": 2.52, "Al138–O223": 2.62, "Al169–O205": 3.62}}]}}], "to_add_to_HSE06's_formation_energies_eV": {"with O from amorphous Al₂O₃ that is in equilibrium with the element Al": 5.0}, "charges_tried_and_not_held": {"r²SCAN": {"+2": "the charge or a change of bonds went elsewhere in the stack", "+1": "the charge or a change of bonds went elsewhere in the stack"}}, "agreement_of_the_functionals": {"formation_energies_of_one_sign": "3 of 3"}, "run_times": ["r²SCAN relaxation in our DFT code, 30 runs (250 to 251 atoms): 46 to 901 s each on 16 vCPUs (AMD EPYC, AMD EPYC 9755, Intel Xeon, Intel Xeon 6975P-C).", "search of the defect's forms with the learned potential PET-MAD, 2 runs (251 atoms): 359 to 426 s each on 16 vCPUs (Intel Xeon).", "r²SCAN single point with a search for lower states in our DFT code, 4 runs (250 to 251 atoms): 138 to 502 s each on 16 vCPUs (AMD EPYC, Intel Xeon).", "r²SCAN rough single points on the proposed forms in our DFT code, 5 runs (251 atoms): 52 to 284 s each on 16 vCPUs (AMD EPYC, Intel Xeon).", "relaxations with a learned potential, and not DFT, 6 runs (251 atoms): 7 to 21 s each on one shared H100.", "HSE06 relaxation in our DFT code, 7 runs (250 to 251 atoms): 357 to 1,814 s each on 16 vCPUs (AMD EPYC, Intel Xeon).", "HSE06 single point with a search for lower states in our DFT code, 4 runs (250 to 251 atoms): 613 to 1,181 s each on 32 vCPUs (AMD EPYC, AMD EPYC 9755).", "HISS single point with a search for lower states in our DFT code, 3 runs (251 atoms): 53 to 55 s each on one H100.", "HISS single point with a search for lower states in our DFT code (250 atoms): 638 s on 32 vCPUs (AMD EPYC).", "TASK single point with a search for lower states in our DFT code, 3 runs (251 atoms): 13 to 14 s each on one H100.", "TASK single point with a search for lower states in our DFT code (250 atoms): 159 s on 16 vCPUs (AMD EPYC).", "HSE06 single point with a search for lower states in our DFT code, 2 runs (251 atoms): 45 to 86 s each on one H100.", "r²SCAN relaxation in our DFT code (250 atoms): 14 s on one H100.", "HSE06 relaxation in our DFT code, 4 runs (500 to 501 atoms): 23 to 84 s each on one H100."]}